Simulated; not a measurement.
{"formula": "C16H14CoN8", "space_group": "P2_1/c", "property": "refractive index and optical absorption", "method": {"name": "r²SCAN+rVV10 by independent particles, moved to HSE06's gap, without excitons, local fields, phonons or spin–orbit coupling", "program": "dft", "known_error": "We have no test on magnets, and in our tests on 54 other crystals with direct gaps over 1.2 eV, it missed the refractive index measured below the gap by 3% on average."}, "notes": ["HSE06 can open a false gap in a magnetic chalcogenide, pnictide or intermetallic compound of V, Cr, Fe, Co or Ni that is really a metal, or make a real gap far too wide: in one of our tests three times the measured one.", "The onsets share the error of HSE06's gap. In our tests on 44 magnetic insulators of 3d metals, HSE06 missed the measured gap, mostly an edge of absorption, by 0.7 eV on average, and was usually too wide.", "The remaining notes are on the crystal's structure and ground state.", "Without a U, the gap in r²SCAN+rVV10 of a compound with moments on an open d shell can be several times too narrow.", "r²SCAN+rVV10 can choose the wrong magnetic order, or give one to a crystal that really has none."], "caution": "Some of these results are doubtful; see the notes after them.", "structure": {"cell": {"a": 8.95, "b": 12.81, "c": 7.273, "beta": 101.58}, "sites": [["Co", "2a", 0, 0, 0], ["C", "4e", 0.1032, 0.2262, 0.0387], ["C", "4e", 0.1681, 0.5984, 0.8929], ["C", "4e", 0.1813, 0.596, 0.205], ["C", "4e", 0.1985, 0.1886, 0.5837], ["C", "4e", 0.3032, 0.112, 0.1183], ["C", "4e", 0.3542, 0.2041, 0.6502], ["C", "4e", 0.4059, 0.1929, 0.1666], ["C", "4e", 0.4619, 0.1148, 0.6995], ["N", "4e", 0.1166, 0.5769, 0.7372], ["N", "4e", 0.1448, 0.5706, 0.3439], ["N", "4e", 0.1539, 0.1278, 0.0558], ["N", "4e", 0.2331, 0.6276, 0.0605], ["H", "4e", 0.0185, 0.735, 0.5121], ["H", "4e", 0.1509, 0.1104, 0.5697], ["H", "4e", 0.3391, 0.0312, 0.1296], ["H", "4e", 0.4079, 0.0505, 0.76], ["H", "4e", 0.497, 0.0856, 0.5731], ["H", "4e", 0.4351, 0.6387, 0.702], ["H", "4e", 0.5254, 0.1761, 0.2198]], "relaxed_in": "r²SCAN+rVV10", "starting_structure": "a measured one from the Crystallography Open Database"}, "values": {"refractive_index_at_long_wavelengths": 1.68, "electronic_permittivity": 2.82, "refractive_index_at_589_nm": 1.7, "refractive_index_at_589_nm_by_polarisation": {"at 15° from a": 1.67, "along b": 1.68, "at 26° from c": 1.76}, "birefringence_at_long_wavelengths": 0.086, "birefringence_at_589_nm": 0.092, "abbe_number": 40, "onset_of_direct_absorption_at_1_per_μm_eV": 3.88, "onset_above_band_gap_eV": 0.24, "onset_of_direct_absorption_at_10_per_μm_eV": 5.29, "direct_absorption_at_589_nm_per_μm": 0, "efficiency_of_an_ideal_solar_cell_0.5_μm_thick_by_direct_absorption_percent": 0.1}, "ground_state": {"method": "r²SCAN+rVV10", "program": "dft", "energy_above_hull_meV_per_atom": 227, "magnetic_order": "ferromagnetic", "kind_of_order_is_decided_in_this_method": false}, "notes_on_the_results": {"notes": ["Every transition is moved up by 2.35 eV, which makes the least direct gap 3.64 eV, as in HSE06. That is also its band gap.", "The transition across r²SCAN+rVV10's least direct gap, at Γ, is forbidden or nearly so: its Kane energy 2|p|²/m is under 0.01 eV. No transition at that point up to 3.0 eV higher has a mean Kane energy of 1 eV.", "Some polarisation reaches 1 per μm at 3.84 eV, but from 4.12 to 5.21 eV none does, and only at 5.27 eV do they all. The first polarisation lies along c and the last nearly perpendicular to the bc plane, 86° apart. In between, the strongest absorption falls back to 0.00 per μm, at 4.36 eV.", "Up to 11 eV, the mean ε₂, smoothed by 0.1 eV, has peaks of 0.71 at 5.4 eV, 0.55 at 6.4 eV, 5.4 at 8.0 eV and 2.5 at 9.5 eV.", "The shift exceeds the gap that it corrects, so the strength of the absorption near the edge is uncertain. Where that absorption is strong, the index is uncertain too, even at long wavelengths. In a magnet one shift for all transitions is crude, and those within an ion's own shell, which colour many such crystals, are missing. Local fields would lower the index and the absorption most for light polarised perpendicular to its chains.", "A weaker band lies below the main absorption, and the onset at 1 per μm may be either's.", "The remaining notes are on the crystal's structure and ground state.", "The magnetic order is undecided, since the lowest states are too close to rank with confidence. The spins lie 7.3 Å or more apart and hardly couple, so they would be paramagnetic at all but the lowest temperatures.", "The gap depends on the order: in r²SCAN+rVV10 and on the same k-points, another state, with opposed spins and no net moment, has a gap that is 0.25 eV wider."]}, "run_times": {"this_property": ["HSE06 single point with band energies (78 atoms, 12 k-points, bands at 6 k-points, spin-polarised): 1.8 min on 32 vCPUs (AMD EPYC).", "r²SCAN+rVV10 single point with independent-particle optics (78 atoms, 48 k-points, 342 bands, k·p interpolation between the k-points, spin-polarised): 3.3 min on 16 vCPUs (AMD EPYC).", "r²SCAN+rVV10 single point with independent-particle optics, with its SCF unconverged (78 atoms, 48 k-points, 1 k-point for the optics, 104 empty bands, spin-polarised): 9.4 min on 16 vCPUs (AMD EPYC).", "r²SCAN+rVV10 single point with independent-particle optics (78 atoms, 48 k-points, 1 k-point for the optics, 104 empty bands, spin-polarised): 5.4 min on 16 vCPUs (AMD EPYC).", "Together these used 5.8 vCPU-hours."]}}